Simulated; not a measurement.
{"formula": "Ta2Ru2SbAs", "space_group": "Pm", "property": "elastic stiffness", "method": {"name": "r²SCAN, from the stresses under strains of about 1% with the atoms relaxed, at 0 K", "program": "dft", "known_error": "In our tests of r²SCAN on semiconductors and insulators without moments, the bulk modulus was typically 6% from the measured one (167 crystals), and the shear modulus 4%, mostly too high (57)."}, "notes": ["The constants are the independent ones, in Voigt's notation, with x along a and y in the plane of a and b.", "The first three moduli are a polycrystal's, as Hill's means of Reuss's and Voigt's bounds, and they give the sound speeds and the Debye temperature. The hydrostatic bulk modulus is a single crystal's, in the limit of zero pressure. The minimum conductivity is Cahill's estimate of what vibrations alone would carry in the same solid fully disordered, at high temperature, and isn't the crystal's.", "An elastically stable crystal can still have unstable vibrations.", "The values leave out spin–orbit coupling."], "caution": "The crystal's structure or ground state is in some doubt; see the notes after the results.", "structure": {"cell": {"a": 10.475, "b": 4.275, "c": 10.482, "beta": 109.49}, "sites": [["Ta", "1a", 0, 0, 0], ["Ta", "1a", 0.2437, 0, 0.7519], ["Ta", "1a", 0.4946, 0, 0.4895], ["Ta", "1a", 0.7492, 0, 0.247], ["Ta", "1b", 0.1216, 0.5, 0.366], ["Ta", "1b", 0.3695, 0.5, 0.1231], ["Ta", "1b", 0.6265, 0.5, 0.8766], ["Ta", "1b", 0.8697, 0.5, 0.6217], ["Ru", "1a", 0.2438, 0, 0.9994], ["Ru", "1a", 0.4974, 0, 0.7479], ["Ru", "1a", 0.7413, 0, 0.4917], ["Ru", "1a", 0.9991, 0, 0.2436], ["Ru", "1b", 0.1198, 0.5, 0.6276], ["Ru", "1b", 0.3698, 0.5, 0.3651], ["Ru", "1b", 0.6278, 0.5, 0.1274], ["Ru", "1b", 0.8774, 0.5, 0.8773], ["Sb", "1a", 0.4972, 0, 0.9994], ["Sb", "1a", 0.7478, 0, 0.747], ["Sb", "1a", 0.9968, 0, 0.496], ["Sb", "1b", 0.3705, 0.5, 0.6207], ["As", "1a", 0.2466, 0, 0.2459], ["As", "1b", 0.1219, 0.5, 0.8748], ["As", "1b", 0.6211, 0.5, 0.3702], ["As", "1b", 0.8739, 0.5, 0.1229]], "relaxed_in": "r²SCAN", "starting_structure": "a calculated one from the Open Quantum Materials Database"}, "values": {"bulk_modulus_GPa": 198, "shear_modulus_GPa": 75.2, "young_modulus_GPa": 200, "poisson_ratio": 0.33, "elastically_stable": true, "elastic_constants_GPa": {"C11": 307, "C12": 143, "C13": 143, "C22": 302, "C23": 149, "C33": 301, "C44": 76.5, "C55": 71.8, "C66": 71.4, "C15": 0.0, "C25": 7.6, "C35": -7.0, "C46": 7.3}, "density_g_per_cm3": 11.4, "hydrostatic_bulk_modulus_GPa": 198, "bulk_modulus_bounds_GPa": [198, 198], "shear_modulus_bounds_GPa": [74.8, 75.6], "universal_anisotropy_index": 0.05, "bulk_over_shear_modulus": 2.63, "young_moduli_along_x_y_z_GPa": [216, 205, 204], "linear_compressibilities_along_x_y_z_per_TPa": [1.69, 1.68, 1.69], "longitudinal_sound_speed_km_per_s": 5.11, "transverse_sound_speed_km_per_s": 2.57, "mean_sound_speed_km_per_s": 2.88, "debye_temperature_K": 324, "minimum_lattice_thermal_conductivity_W_per_m_K": 0.82}, "ground_state": {"method": "r²SCAN", "program": "dft", "energy_above_hull_meV_per_atom": 19, "magnetic_order": "none"}, "notes_on_the_results": {"notes": ["The remaining notes are on the crystal's structure and ground state.", "Without spin–orbit coupling, a narrow gap in r²SCAN of a compound of Sb, Te, Hg or Tl can be too wide as well as too narrow."]}, "run_times": {"this_property": ["r²SCAN relaxation in a fixed cell for the elastic constants, 8 runs (24 atoms, 120 k-points, 4 steps): 2.0 to 5.2 min each on 16 vCPUs (Intel Xeon), summing to 30 min."]}}